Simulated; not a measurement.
{"formula": "Ni6CuGa3", "space_group": "P2_1/m", "property": "Bader charges", "method": {"name": "r²SCAN, with Bader's analysis of the density", "program": "our DFT code", "known_error": "In our tests on over 100 crystals, our DFT code's and VASP's mean charges of an element differed by 0.01 e in the median, and by about 0.3 e at most, in perchlorates, where our DFT code's match a calculation with all the electrons."}, "notes": ["Sites are numbered by element in the order of the structure's list, and are given only where an element's atoms differ by 0.05 e or more.", "A Bader charge is not an oxidation state: in a salt it's usually smaller, and in an alloy it also counts how the atoms share the space.", "Our own script averages the atoms' charges, and gives any maximum of the density on a bond between two like atoms of a non-metal or metalloid to those atoms.", "Electrons between the atoms, as in an electride, count as an atom's unless the density has a maximum there."], "values": {"mean_charges_e": {"Ni": -0.18, "Cu": -0.01, "Ga": 0.37}, "charges_of_unlike_sites_e": {"Ni1": -0.13, "Ni2": -0.2, "Ni3": -0.18, "Ni4": -0.17, "Ni5": -0.25, "Ni6": -0.17}, "mean_basin_volumes_Å3": {"Ni": 11.4, "Cu": 11.0, "Ga": 11.5}}, "structure": {"cell": {"a": 6.718, "b": 4.111, "c": 8.845, "beta": 111.49}, "sites": [["Ni", "2e", 0.014, 0.25, 0.1757], ["Ni", "2e", 0.0135, 0.25, 0.6794], ["Ni", "2e", 0.2129, 0.25, 0.4749], ["Ni", "2e", 0.4136, 0.25, 0.2761], ["Ni", "2e", 0.6113, 0.25, 0.0738], ["Ni", "2e", 0.808, 0.25, 0.8684], ["Cu", "2e", 0.6121, 0.25, 0.5712], ["Ga", "2e", 0.2003, 0.25, 0.9801], ["Ga", "2e", 0.4236, 0.25, 0.7751], ["Ga", "2e", 0.8257, 0.25, 0.3798]], "relaxed_in": "r²SCAN", "starting_structure": "a calculated one from the Alexandria database"}, "ground_state": {"method": "r²SCAN", "program": "our DFT code", "energy_above_hull_meV_per_atom": 53, "magnetic_order": "none"}, "run_times": {"this_property": ["Our DFT code, r²SCAN single point with Bader charges (20 atoms, 378 k-points): 79 s on 16 vCPUs (Intel Xeon)."]}}